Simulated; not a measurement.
{"formula": "Sr5Si2Sb", "space_group": "I4/mcm", "property": "Bader charges", "method": {"name": "r²SCAN, with Bader's analysis of the density", "program": "our DFT code", "known_error": "In our tests on over 100 crystals, our DFT code's and VASP's mean charges of an element differed by 0.01 e in the median, and by about 0.3 e at most, in perchlorates, where our DFT code's match a calculation with all the electrons."}, "notes": ["A Bader charge is not an oxidation state: in a salt it's usually smaller, and in an alloy it also counts how the atoms share the space.", "Our own script averages the atoms' charges, and gives any maximum of the density on a bond between two like atoms of a non-metal or metalloid to those atoms.", "Electrons between the atoms, as in an electride, count as an atom's unless the density has a maximum there.", "The values leave out spin–orbit coupling.", "The remaining notes are on the crystal's structure and ground state.", "r²SCAN can give a metal moments that are too large, or that the real one lacks, and can choose the wrong order."], "caution": "The crystal's structure or ground state is in some doubt; see the notes after the results.", "values": {"mean_charges_e": {"Sr": 1.27, "Si": -1.92, "Sb": -2.19}, "mean_basin_volumes_Å3": {"Sr": 23.2, "Si": 41.8, "Sb": 59.6}, "electrons_outside_the_atoms_per_formula_unit": 0.34}, "structure": {"cell": {"a": 8.267, "c": 15.614}, "sites": [["Sr", "4c", 0, 0, 0], ["Sr", "16l", 0.1718, 0.6718, 0.1398], ["Si", "8h", 0.3908, 0.8908, 0], ["Sb", "4a", 0, 0, 0.25]], "relaxed_in": "r²SCAN", "starting_structure": "a calculated one from the Alexandria database"}, "ground_state": {"method": "r²SCAN", "program": "our DFT code", "energy_above_hull_meV_per_atom": 0, "magnetic_order": "ferromagnetic", "kind_of_order_is_decided_in_this_method": false}, "notes_on_the_results": {"notes": ["The density has maxima away from the nuclei, whose 0.34 electrons per formula unit belong to no atom.", "The basins leave out 3% of the cell, where the density is under 0.001 electrons per bohr³ or belongs to no atom.", "The remaining notes are on the crystal's structure and ground state.", "The magnetic order is undecided, since a rougher run with opposed spins, which are slight within the atomic spheres, ended near or below parallel spins and wasn't followed up."]}, "run_times": {"this_property": ["Our DFT code, r²SCAN single point with Bader charges, 2 runs (16 atoms, 75 k-points, spin-polarised): 77 s to 2.1 min each on 4 vCPUs (AMD EPYC)."]}}